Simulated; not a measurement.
{"formula": "Sr4SbAsO", "space_group": "I4mm", "property": "infrared spectrum", "method": {"name": "r²SCAN+rVV10, from the harmonic vibrations at Γ and the Born charges, with the response to a field in r²SCAN", "program": "dft", "known_error": "In our tests of r²SCAN on 200 measured infrared and Raman lines of 41 crystals, half of the frequencies were within 1.6% and nine in ten within 7%, soft ones worst, but no intensity was compared with a measurement."}, "notes": ["By symmetry, the optical modes are B1, seen in Raman spectra alone; and 5A1 + 6E, seen in both Raman and infrared spectra.", "Only a few kinds of bond are examined in naming a mode's motion, so it may also stretch others.", "The lines are at their harmonic, transverse frequencies. Stability away from Γ wasn't calculated. Intensities are areas, averaged over directions and for a mole of the formula as it's written. A relative one has the largest as 100, and is null where symmetry forbids the line. Brackets give the direction of the field that is absorbed. Only the main shares of the kinetic energy are given.", "The values leave out spin–orbit coupling.", "The remaining notes are on the crystal's structure and ground state.", "The gap in r²SCAN+rVV10 is typically 20 to 30% too narrow, by our tests.", "With spin–orbit coupling a gap in r²SCAN+rVV10 is usually too narrow, so it needn't be nearer the real one than the gap without."], "structure": {"cell": {"a": 4.871, "c": 17.063}, "sites": [["Sr", "2a", 0, 0, 0], ["Sr", "2a", 0, 0, 0.3498], ["Sr", "4b", 0, 0.5, 0.1608], ["Sb", "2a", 0, 0, 0.8039], ["As", "2a", 0, 0, 0.5317], ["O", "2a", 0, 0, 0.1465]], "relaxed_in": "r²SCAN+rVV10", "starting_structure": "a calculated one, made by putting other elements into a structure from the Materials Project or the Crystallography Open Database and relaxing it with the learned potential PET-OMat"}, "values": {"infrared_active_lines": 11, "strongest_line_cm-1": 331, "its_intensity_km_per_mol": 1307, "total_intensity_km_per_mol": 3069, "highest_polar_longitudinal_frequency_cm-1": 369, "lines": [{"frequency_cm-1": 72, "symmetry": "E (⊥ c)", "relative_intensity": 16, "raman_active": true, "kinetic_energy": "Sr 80%, Sb 18%"}, {"frequency_cm-1": 76, "symmetry": "E (⊥ c)", "relative_intensity": 2, "raman_active": true, "kinetic_energy": "Sr 58%, As 22%, Sb 20%"}, {"frequency_cm-1": 87, "symmetry": "B1", "relative_intensity": null, "raman_active": true, "kinetic_energy": "Sr 100%"}, {"frequency_cm-1": 99, "symmetry": "E (⊥ c)", "relative_intensity": 0, "raman_active": true, "kinetic_energy": "Sr 48%, As 27%, Sb 25%"}, {"frequency_cm-1": 100, "symmetry": "A1 (∥ c)", "relative_intensity": 4, "raman_active": true, "kinetic_energy": "Sr 84%"}, {"frequency_cm-1": 108, "symmetry": "E (⊥ c)", "relative_intensity": 42, "raman_active": true, "kinetic_energy": "Sr 49%, As 35%, Sb 16%"}, {"frequency_cm-1": 127, "symmetry": "A1 (∥ c)", "relative_intensity": 12, "raman_active": true, "kinetic_energy": "Sb 69%, Sr 29%"}, {"frequency_cm-1": 151, "symmetry": "A1 (∥ c)", "relative_intensity": 13, "raman_active": true, "kinetic_energy": "As 75%, Sr 22%"}, {"frequency_cm-1": 162, "symmetry": "E (⊥ c)", "relative_intensity": 8, "raman_active": true, "kinetic_energy": "Sr 93%"}, {"frequency_cm-1": 167, "symmetry": "A1 (∥ c)", "relative_intensity": 5, "raman_active": true, "kinetic_energy": "Sr 89%"}, {"frequency_cm-1": 274, "symmetry": "A1 (∥ c)", "relative_intensity": 33, "raman_active": true, "kinetic_energy": "O 86%", "motion": "stretches Sr–O"}, {"frequency_cm-1": 331, "symmetry": "E (⊥ c)", "relative_intensity": 100, "raman_active": true, "kinetic_energy": "O 90%", "motion": "stretches Sr–O"}]}, "ground_state": {"method": "r²SCAN+rVV10", "program": "dft", "energy_above_hull_meV_per_atom": 0, "magnetic_order": "none"}, "notes_on_the_results": {"notes": ["The Born charges, as means over directions and each element's atoms, are 2.32 for Sr, −3.05 for Sb, −3.19 for As and −3.06 for O."]}, "run_times": {"this_property": ["r²SCAN+rVV10 finite-difference Γ-point phonons with their ground state (7 atoms, 72 k-points): 43 s on 16 vCPUs (AMD EPYC).", "r²SCAN DFPT permittivity and Born charges with their ground state (7 atoms, 72 k-points, 486-point k-mesh for the density and further k-points of its own for the field's response): 2.5 min on 4 vCPUs (AMD EPYC).", "Together these used 22 vCPU-minutes."]}}